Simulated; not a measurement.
{"formula": "Ba3In2Sn2", "space_group": "Immm", "property": "optical response and colour of a metal", "method": {"name": "r²SCAN", "program": "dft", "known_error": "In our tests on 21 metals, its reflectance near 633 nm missed the measured one by 4 percentage points in the median, but by 19 to 28 in copper, TiN and AuAl₂, and in an earlier test by 38 in VN."}, "notes": ["The spectrum is that of independent particles, without local fields or spin–orbit coupling. The free electrons' damping isn't calculated, but taken as 0.1 eV. The transitions between bands are smeared by 0.1 eV, and their lifetimes, which would smooth peaks and dips, are left out.", "A reflectance is a flat surface's at normal incidence, and the colour is that of its mirror reflection in daylight. They and ε are means over polarisations. The film is free-standing and has that mean ε, and the sunlight is AM1.5G. The sphere is far smaller than the wavelength, and a value for a range is a mean over photon energy.", "The lowest plasmon is taken as the first energy at which ε₁ rises through zero with an ε₂ under 2, or under 5 if that zero is sharp. The strongest peak of energy loss can lie far higher. Over 8 eV ε₁ often grazes zero, so the plasmon can be many eV wide, and another zero could have counted. Its energy hasn't been tested against measurement."], "structure": {"cell": {"a": 4.757, "b": 5.287, "c": 21.412}, "sites": [["Ba", "2a", 0, 0, 0], ["Ba", "4j", 0.5, 0, 0.1832], ["In", "4i", 0, 0, 0.4352], ["Sn", "4j", 0.5, 0, 0.3578]], "relaxed_in": "r²SCAN", "starting_structure": "a calculated one from the Alexandria database"}, "values": {"unscreened_plasma_energy_of_free_electrons_eV": 2.0, "least_unscreened_plasma_energy_over_polarisations_eV": 0.7, "polarisation_of_plasmon_and_onset": "along a", "lowest_plasmon_eV": 9.92, "interband_onset_eV": 0.36, "reflectance_percent": {"450 nm": 45, "550 nm": 47, "633 nm": 44, "650 nm": 43}, "permittivity_at_633_nm": {"ε1": 10, "ε2": 17}, "interband_ε2": {"0.5 eV": 4.8, "0.75 eV": 8.6, "1 eV": 12, "1.25 eV": 13, "1.5 eV": 13, "2 eV": 17, "3 eV": 12, "5 eV": 5.2}, "colour_CIELAB": {"L*": 74, "a*": -3, "b*": 1, "C*": 4}, "sunlight_absorbed_by_an_opaque_piece_percent": 57, "daylight_through_a_10_nm_film_percent": 26, "width_of_hyperbolic_range_eV": 0.26, "absorption_of_a_small_sphere_in_water_um2_per_um3": {"400 to 700 nm": 14, "700 to 1350 nm": 4.4}, "mean_interband_ε2_from_800_to_2500_nm": 11}, "ground_state": {"method": "r²SCAN", "program": "dft", "energy_above_hull_meV_per_atom": 18, "magnetic_order": "none"}, "notes_on_the_results": {"notes": ["The free electrons' plasma energy is 2.00 eV (2.6 along a, 2.1 along b and 0.7 along c). The plasmon is given for light polarised along a, where the crystal conducts best. That polarisation's ε₁ first rises through zero at 0.54 eV, but with an ε₂ of 5.9 that is too damped to count as a plasmon. The lowest zero that is sharp, or has little loss, is the plasmon at 9.92 eV.", "Up to 8 eV, the mean ε₂ of the transitions between bands has a local peak of 18 at 2.2 eV. For light polarised along a, the ε₂ of the transitions between bands first reaches 1 at 0.36 eV. A clear window, in which it stays under 1 just above the plasmon, is looked for only where the plasmon lies under 5 eV.", "At 633 nm, by axis, ε is 14 + 25i along a, 8.4 + 7.0i along b and 8.0 + 18i along c. Depending on the polarisation, it reflects 52% along a, 32% along b and 47% along c, a contrast of 21 points by the unrounded values.", "The absorption of a small sphere of it in water has no strong, clear peak between 0.5 and 5 eV, but rises to 97 μm² per μm³ by 5 eV. The sphere's plasmon needs ε₁ near −3.5 and a small ε₂.", "From 0.3 eV, the lowest energy that is looked at, to 0.56 eV the crystal is hyperbolic: ε₁ is negative for one polarisation and positive for another, and in both larger in size than ε₂. The loss matters least at 0.30 eV, where ε is −49 + 24i along a, −34 + 33i along b and 24 + 2.9i along c. Its upper end is set by the negative ε₁, and just beyond it ε is −5.9 + 6.1i along b."]}, "run_times": {"this_property": ["r²SCAN single point with independent-particle optics (7 atoms, 243 k-points, 129 bands, k·p interpolation between the k-points): 1.7 min on 4 vCPUs (AMD EPYC)."]}}